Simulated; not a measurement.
{"formula": "Rb2Mg5As4", "space_group": "Cmcm", "property": "point defect", "of": {"defect": "Rb vacancy"}, "method": {"name": "r²SCAN+rVV10 supercell at one k-point, searched from several starting structures in PBEsol, corrected for its size, and set against HSE06's band edges", "program": "VASP 6.6.1, with our DFT code for the band edges and the permittivity, and pydefect 0.10.1 for the correction", "known_error": "This sort of defect wasn't checked systematically, but donors' levels deeper than 0.1 eV were 0.4 eV from measured ones on average, and anion vacancies' 0.6 eV, and localised holes were up to 0.8 eV too deep; formation energies were 0.5 eV off for Schottky and Frenkel pairs, nearly all in halides, and a like calculation of neutral oxygen vacancies was 0.8 eV off."}, "notes": ["Charges from +1 to −1 were calculated, in a supercell of 66 atoms whose images lie 12.2 Å apart. There, at one mean-value k-point, away from Γ, VASP relaxed five defect structures with PBEsol, and then, with r²SCAN+rVV10, the best at each charge that the defect held. A relaxation stops, often at its first step in the second functional, once it is predicted to gain under 4 meV more in the first or 8 meV in the second, and that gain is counted. One that runs out of steps may have up to 50 meV left. The size correction (after Kumagai and Oba) uses a static permittivity of 11.1 to 12.8 by axis.", "The remaining notes are on the crystal's structure and ground state.", "The gap in r²SCAN+rVV10 is typically 20 to 30% too narrow, by our tests."], "caution": "Some of these results are doubtful; see the notes after them.", "structure": {"cell": {"a": 12.218, "b": 7.332, "c": 12.309}, "sites": [["Rb", "8e", 0.2123, 0, 0], ["Mg", "4c", 0, 0.0061, 0.25], ["Mg", "8f", 0, 0.3588, 0.6093], ["Mg", "8g", 0.1441, 0.3741, 0.25], ["As", "8f", 0, 0.2726, 0.0964], ["As", "8g", 0.1567, 0.7452, 0.25]], "relaxed_in": "r²SCAN+rVV10", "starting_structure": "a guess, made by putting other elements into another crystal's structure, and relaxing or resizing it with learned potentials"}, "values": {"host_band_gap_eV": 2.1, "stable_charges": [0, -1], "further_charges_may_be_stable": true, "transition_levels": [{"charges": "0/-1", "above_valence_band_eV": 0.27, "below_conduction_band_eV": 1.83}], "formation_energy_with_fermi_level_at_valence_band_top_eV": {"0": 1.4, "-1": 1.67}, "formation_energy_with_fermi_level_in_mid_gap_eV": 0.62, "growth_for_these_energies": {"favours_the_defect": "most", "chemical_potentials_from_elements_at_0_K_eV": {"Rb": -1.27}, "in_equilibrium_with": ["solid Mg₃As₂ from the Materials Project", "solid Rb₃As₇ from the Materials Project"]}, "opposite_growth": {"chemical_potentials_from_elements_at_0_K_eV": {"Rb": -0.46}, "in_equilibrium_with": ["elemental Mg", "solid RbMgAs (structure by analogy)"], "adds_to_formation_energy_eV": 0.81}, "unpaired_electrons": {"0": 1, "-1": 0}}, "ground_state": {"method": "r²SCAN+rVV10", "program": "our DFT code", "energy_above_hull_meV_per_atom": 0, "magnetic_order": "none"}, "notes_on_the_results": {"notes": ["Aligned by the mean electrostatic potential, HSE06's valence-band top lies 0.23 eV below r²SCAN+rVV10's, and its conduction-band bottom 0.08 eV below r²SCAN+rVV10's, whose gap is 1.95 eV with the supercell's settings. Unless it is said below, a deep level stays put while those edges move, so its depth changes by that edge's shift.", "At the level (0/−1) the hole is localised on and around one As (one with 5 Mg and 4 Rb neighbours). Its energy is taken from the orbital that it empties, in the distorted cell with that orbital filled, since r²SCAN would spread it out, and moves with the valence-band top from r²SCAN to HSE06. In our tests holes that spread this far over their neighbours came out 0.2 to 0.3 eV too deep in a cell of the usual size. So this acceptor may really be shallow. It isn't known whether the defect can turn positive, since no starting structure put a second hole into the first one's distortion.", "At a charge of −1, its 8 nearest As (at first 3.48 to 4.07 Å away) move about 0.05 Å outwards, its 10 nearest Mg (at first 3.66 to 4.21 Å away) move about 0.05 Å inwards, and its 2 nearest Rb (at first 3.78 Å away) move about 0.25 Å inwards. At a charge of 0 the defect has the localised hole. 22% of its orbital is on one As, with 35% in all on three more As, up to 4.6 Å away. The first As's 5 bonds to Mg, of 2.61 to 2.73 Å, lengthen by between 0.01 and 0.07 Å, and its 4 bonds to Rb, of 3.65 to 3.91 Å, lengthen by between 0.02 and 0.06 Å.", "The following capture's numbers are only for information, and aren't settled, since the carrier is loosely trapped, and in GaN such a one's emission came out 0.8 eV too low. At a charge of 0 the defect can capture an electron from the conduction-band bottom, which frees 1.83 eV. The atoms then move, by 1.6 amu^½ Å in mass-weighted distance, and give 0.21 eV to phonons, so the emission peaks at 1.62 eV. Of that relaxation, 0.09 eV is the correction for the cell's size, mostly for the ions' polarisation beyond it. The motion and its forces are only those within the cell. By the forces that set off that motion, the phonons' mean energy is 31 meV, and so the Huang–Rhys factor is 6.7. That makes the band 0.19 eV wide at half its height in the cold, and 0.26 eV at 300 K. The two states' parabolas cross 3.1 eV up, which is the classical barrier to capture without light. Any error in HSE06's gap passes into these energies.", "With the Fermi level less than 0.43 eV below the conduction-band bottom its energy is below zero, so it would form until it had pushed the Fermi level back."]}, "run_times": {"this_property": ["Our DFT code, r²SCAN single point (22 atoms, 16 k-points): 16 s on 4 vCPUs (Intel Xeon).", "Our DFT code, r²SCAN single point (22 atoms, 81 k-points): 9 s on 16 vCPUs (AMD EPYC).", "Our DFT code, r²SCAN single point with band energies, 2 runs (22 atoms, 16 k-points): 6 s (bands at 17 k-points) and 18 s (bands at 43 k-points) on 16 vCPUs.", "Our DFT code, r²SCAN single point with band energies, 2 runs (22 atoms): 28 s (16 k-points, bands at 8 k-points) and 37 s (32 k-points, bands at 4 k-points) on 4 vCPUs (Intel Xeon).", "Our DFT code, HSE06 single point with band energies (22 atoms, 24 k-points, bands at 1 k-point): 1.9 min on 32 vCPUs (Intel Xeon).", "Our DFT code, r²SCAN DFPT Γ-point phonons, permittivity and Born charges with their ground state (22 atoms, 32 k-points, further k-points of its own for the field's response): 2.5 min on 16 vCPUs (AMD EPYC).", "pydefect, finite-size charge corrections, 12 runs: 2 to 3 s each on 4 vCPUs (AMD EPYC), summing to 28 s.", "Its runs, timed or not, include those on the perfect crystal, and any on an element, but not those behind its hull of competing phases."]}}